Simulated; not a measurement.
{"property": "core-level binding energies and their shifts (XPS)", "surface": "bare amorphous InGaZnO₄", "species": "Si2Cl6 (hexachlorodisilane), after a reaction on the surface. It is split into Cl5Si2 (bonded to the surface's O and Zn) and Cl (bonded to the surface's Ga). Within the adsorbate 1 Si–Cl bond opened. Within the slab 1 Ga–O bond opened.", "structure_from": "r²SCAN+rVV10 in our DFT code relaxed it, after a search with a learned potential. That search was for the whole adsorbate and met this product on the way, so other products may lie lower, and the barrier to it wasn't calculated. In that functional it lies at -3.37 eV from the clean slab and the free adsorbate.", "slab": "The slab was cut from a glass that the learned potential PET-MAD-S 1.6 quenched from the melt, and that r²SCAN+rVV10 relaxed to zero stress. Its lower part is held, and carries three split water molecules. That potential placed the water, and annealed the slab, and r²SCAN+rVV10 then chose among several forms. Here its cell has 51 O, 12 Zn, 12 In, 12 Ga, 6 H, 2 Si and 6 Cl in all, on 1.16 nm², which makes 0.86 of the added species per nm². This is one patch of 1.2 nm² of one glass, whose sites differ from each other and from other patches'.", "definition": "A binding energy is the energy that takes one electron out of that atom's core shell, with the other electrons relaxed and the nuclei held, as in the main line of an X-ray photoelectron spectrum (XPS). It counts from the clean face's vacuum level, with the substrate's own lines held where they are on the clean face, as spectra are aligned in practice. A measured spectrum counts from the sample's Fermi level, and so lies several eV lower, so it's the distances between the lines here, the substrate's included, that compare with one. A shift is this line less the other, so that a positive one is a higher binding energy. Its initial-state part is the change in the depth of the shell's Kohn–Sham level without a hole, and its final-state part is the rest, which is negative where the hole is better screened. Satellites, multiplets and vibrations are left out.", "method": "Plane-wave PAW DFT in VASP 6.6.1, in r²SCAN, HSE06 and PBEsol, all on that one structure, with a cutoff of 450 eV, real-space projectors, Gaussian smearing of 0.05 eV, the Γ point, and the Coulomb kernel cut off across the vacuum. The PAW files are O, Zn, In_d, Ga_d, H, Si_GW and Cl_GW. Each energy is the difference of two self-consistent total energies, with and without the hole (ΔSCF). The hole is spherical and has no spin, and the rest of the core is frozen. The runs have no spin. The electron leaves the slab. Our own classical correction turns the thin slab, with a hole in every cell, into a thick solid with one hole. It treats the hole as a charge in a layered dielectric (after Komsa and Pasquarello, Phys. Rev. Lett. 110, 095505, 2013), whose permittivity is the slab's own answer to a field in r²SCAN. With a hole the bands' fillings are held, with few or no empty bands, so VASP's warnings of too few bands and of their order are expected. The energy is minimised until a step gains under 3 meV, or for at most 16 steps (twice, if those still gain over 30), in PBEsol from the ground state's orbitals, and then in each other functional from the last one's. That aims at the state which grows out of the ground state, though where the hole pulls an empty level down, electrons can drift into it. Charges are Bader's, from critic2, and count the hole's own. They're only a rough guide to a shift, since a hole makes its atom's basin swell, and the border between two atoms of one element moves easily. So a species' gain of Bader electrons overstates what the hole draws from the slab, most of all where its atom is bonded to the surface. A bond here is a distance within about 0.4 Å of the sum of two covalent radii.", "scale": "The calculation gives only differences, so each functional is made to match one measured line of each element, which no shift depends on: Si 2p3/2 at 107.1 eV in SiH4 gas (our estimate from the 107.3 eV that Ozaki et al., 2016 give for Si 2p, which we take for the doublet's centre); Cl 2p3/2 at 207.39 eV in HCl gas (as given by Beach, 1985); Zn 2p3/2 at 1021.8 eV from the Fermi level in zinc (as given by the X-Ray Data Booklet), with HSE06 made to match r²SCAN on ZnMe2 gas instead; O 1s at 539.9 eV in H2O gas (as given by Ozaki et al., 2016); Ga 2p3/2 at 1116.4 eV from the Fermi level in gallium (as given by the X-Ray Data Booklet), with HSE06 made to match r²SCAN on GaMe3 gas instead; In 3d5/2 at 443.9 eV from the Fermi level in indium (as given by the X-Ray Data Booklet), with HSE06 made to match r²SCAN on InMe3 gas instead. ", "known_errors": "Our lab check was on OH, water and small molecules on oxides, half of them on TiO₂. r²SCAN missed 14 measured shifts between two lines of one element in one sample by 0.30 eV on average, or 11% of their mean size (HSE06 by 0.31 eV and PBEsol by 0.29 eV), and by 1.1 at most, and had the right sign in 14 of the 14 of 0.2 eV or more. It missed 4 distances between lines of unlike elements by 0.34 eV on average, or 0.16% (HSE06 by 0.26 eV and PBEsol by 0.53 eV), and by 0.5 at most. That met our own marks. It had no case like this one, with such a species on this sort of substrate, so these values' errors may be larger. The scale of Zn, Ga and In is set in a metallic crystal, and carries over to other materials less well. On such scales r²SCAN's binding energies of gases were off from measurements by -0.1 to +0.1 eV for Sn, -1.2 to -0.3 eV for Ti, -1.1 to -0.3 eV for Cr, +0.3 to +0.4 eV for Fe and +0.2 to +0.9 eV for Co (at most 0.3%), and no other element was tested. A distance between such a line and another element's has that error too, and shifts between like compounds should be surer. On the molecules by which we chose the PAW files, r²SCAN's shifts differed on average from those of all-electron PySCF, whose whole core relaxes, by 0.18 eV for Si (7%; 6 molecules; 0.11 eV in the final-state part alone), 0.09 eV for Cl (3%; 7 molecules; 0.03 eV in the final-state part alone), 0.14 eV for Zn (6%; 3 molecules; 0.29 eV in the final-state part alone), 0.03 eV for O (2%; 8 molecules; 0.05 eV in the final-state part alone), 0.04 eV for Ga (2%; 4 molecules; 0.29 eV in the final-state part alone) and 0.04 eV for In (2%; 3 molecules; 0.08 eV in the final-state part alone). In tests on a few insulators and semiconductors, a line moved by 0.03 eV on average and 0.16 at most with the holes twice as far apart, at the same coverage (21 holes, in PBEsol); by 0.03 eV on average and 0.10 at most with a thicker slab (9 holes, in PBEsol); by 0.01 eV on average and 0.08 at most with a finer k-mesh (15 holes, in PBEsol); by 0.03 eV on average and 0.13 at most with a cutoff of 600 eV and exact projectors (9 holes, in r²SCAN). Between our thin slabs of one compound, the distance of the substrate's own lines from each other varies by up to about 0.4 eV (0.7 in SrTiO₃). No shift of a surface species from a free molecule was checked against measurements, and such a one also has the error of the face's vacuum level. The lines are for this coverage, and include the field of the species in the other cells. In three PBEsol tests outside metals, a quarter of the coverage moved a line by 0.14 to 0.37 eV, or 14 to 27% of the species' change to the vacuum level. A line also depends on its structure: bonds 0.02 Å shorter moved one molecule's Hf 4f by 0.22 eV.", "substrate": {"about": "Its own lines are of a hole on one atom near the clean slab's middle, which is only 5 Å under its outermost atoms, moved by their initial-state shifts to the mean of that element's atoms there.", "binding_energy_eV": {"In 3d5/2": {"r²SCAN": 450.38, "HSE06": 450.5, "PBEsol": 450.19}, "Ga 2p3/2": {"r²SCAN": 1123.01, "HSE06": 1123.15, "PBEsol": 1122.76}, "Zn 2p3/2": {"r²SCAN": 1027.16, "HSE06": 1027.3, "PBEsol": 1027.0}, "O 1s": {"r²SCAN": 536.04, "HSE06": 536.05, "PBEsol": 536.09}}, "standard_deviation_of_those_atoms'_levels_in_r²SCAN_eV": {"In": 0.25, "Ga": 0.2, "Zn": 0.23, "O": 0.27}, "electronic_permittivity_in_the_slab's_middle_in_r²SCAN": 4.1, "change_of_the_vacuum_level_from_the_clean_face's_in_r²SCAN_eV": -0.17}, "lines": [{"line": "Si 2p3/2", "atom": "Si1", "which_is": "Si in Cl5Si2, bonded to 2 Cl and Si, and to O of the surface", "atoms_like_it_with_itself": 1, "bond_lengths_ang": {"Cl": [2.03, 2.06], "Si": [2.37], "surface O": [1.58]}, "height_over_the_clean_face's_outermost_heavy_atom_ang": 0.9, "binding_energy_eV": {"r²SCAN": 108.26, "HSE06": 108.41, "PBEsol": 108.05}, "shifts": [{"from": "free Si2Cl6's Si bonded to 3 Cl and Si", "eV": {"r²SCAN": -0.92, "HSE06": -0.89, "PBEsol": -1.0}, "initial-state_part_in_r²SCAN_eV": -0.07, "final-state_part_in_r²SCAN_eV": -0.85}], "in_r²SCAN": {"bader_charge_without_and_with_the_hole_e": [2.58, 1.75], "species'_gain_of_bader_electrons_with_the_hole": 0.28, "correction_for_the_hole's_images_already_included_eV": 3.03}}, {"line": "Cl 2p3/2", "atom": "Cl2", "which_is": "Cl in Cl5Si2, bonded to Si, and to Zn of the surface", "atoms_like_it_with_itself": 1, "bond_lengths_ang": {"Si": [2.14], "surface Zn": [2.48]}, "height_over_the_clean_face's_outermost_heavy_atom_ang": 0.6, "binding_energy_eV": {"r²SCAN": 206.38, "HSE06": 206.43, "PBEsol": 206.2}, "shifts": [{"from": "free Si2Cl6's Cl bonded to Si", "eV": {"r²SCAN": -0.08, "HSE06": -0.03, "PBEsol": -0.22}, "initial-state_part_in_r²SCAN_eV": 1.24, "final-state_part_in_r²SCAN_eV": -1.32}], "in_r²SCAN": {"bader_charge_without_and_with_the_hole_e": [-0.71, -0.02], "species'_gain_of_bader_electrons_with_the_hole": 0.15, "correction_for_the_hole's_images_already_included_eV": 2.98}}, {"line": "Si 2p3/2", "atom": "Si3", "which_is": "Si in Cl5Si2, bonded to 3 Cl and Si", "atoms_like_it_with_itself": 1, "bond_lengths_ang": {"Cl": [2.02, 2.02, 2.14], "Si": [2.37]}, "height_over_the_clean_face's_outermost_heavy_atom_ang": 1.4, "binding_energy_eV": {"r²SCAN": 108.89, "HSE06": 109.06, "PBEsol": 108.65}, "shifts": [{"from": "free Si2Cl6's Si bonded to 3 Cl and Si", "eV": {"r²SCAN": -0.3, "HSE06": -0.24, "PBEsol": -0.4}, "initial-state_part_in_r²SCAN_eV": 0.66, "final-state_part_in_r²SCAN_eV": -0.96}], "in_r²SCAN": {"bader_charge_without_and_with_the_hole_e": [1.87, 1.34], "species'_gain_of_bader_electrons_with_the_hole": 0.16, "correction_for_the_hole's_images_already_included_eV": 3.09}}, {"line": "Cl 2p3/2", "atom": "Cl4", "which_is": "Cl, bonded to Ga of the surface", "atoms_like_it_with_itself": 1, "bond_lengths_ang": {"surface Ga": [2.14]}, "height_over_the_clean_face's_outermost_heavy_atom_ang": 0.8, "binding_energy_eV": {"r²SCAN": 204.69, "HSE06": 204.72, "PBEsol": 204.64}, "shifts": [{"from": "free Si2Cl6's Cl bonded to Si", "eV": {"r²SCAN": -1.77, "HSE06": -1.75, "PBEsol": -1.78}, "initial-state_part_in_r²SCAN_eV": -0.73, "final-state_part_in_r²SCAN_eV": -1.04}], "in_r²SCAN": {"bader_charge_without_and_with_the_hole_e": [-0.58, 0.12], "species'_gain_of_bader_electrons_with_the_hole": 0.26, "correction_for_the_hole's_images_already_included_eV": 2.93}}, {"line": "Cl 2p3/2", "atom": "Cl5", "which_is": "Cl in Cl5Si2, bonded to Si", "atoms_like_it_with_itself": 4, "bond_lengths_ang": {"Si": [2.06]}, "height_over_the_clean_face's_outermost_heavy_atom_ang": 0.7, "binding_energy_eV": {"r²SCAN": 205.68, "HSE06": 205.72, "PBEsol": 205.55}, "shifts": [{"from": "free Si2Cl6's Cl bonded to Si", "eV": {"r²SCAN": -0.77, "HSE06": -0.74, "PBEsol": -0.87}, "initial-state_part_in_r²SCAN_eV": 0.26, "final-state_part_in_r²SCAN_eV": -1.03}], "in_r²SCAN": {"bader_charge_without_and_with_the_hole_e": [-0.75, 0.0], "species'_gain_of_bader_electrons_with_the_hole": 0.13, "range_of_the_like_atoms'_initial-state_shifts_from_this_one_eV": [-0.2, 0.25], "correction_for_the_hole's_images_already_included_eV": 3.01}}, {"line": "Zn 2p3/2", "atom": "Zn6", "which_is": "surface Zn bonded to 3 O, and to Cl of the species", "atoms_like_it_with_itself": 1, "bond_lengths_ang": {"O": [1.88, 1.92, 1.97], "species Cl": [2.48]}, "height_over_the_clean_face's_outermost_heavy_atom_ang": -1.7, "binding_energy_eV": {"r²SCAN": 1027.66, "HSE06": 1027.81, "PBEsol": 1027.49}, "shifts": [{"from": "the substrate's own line", "eV": {"r²SCAN": 0.51, "HSE06": 0.52, "PBEsol": 0.49}, "initial-state_part_in_r²SCAN_eV": 0.47, "final-state_part_in_r²SCAN_eV": 0.04}], "in_r²SCAN": {"bader_charge_without_and_with_the_hole_e": [1.28, 1.87], "correction_for_the_hole's_images_already_included_eV": 2.74}}, {"line": "O 1s", "atom": "O7", "which_is": "surface O bonded to Ga, and to Si of the species", "atoms_like_it_with_itself": 1, "bond_lengths_ang": {"Ga": [1.8], "species Si": [1.58]}, "height_over_the_clean_face's_outermost_heavy_atom_ang": -0.5, "binding_energy_eV": {"r²SCAN": 537.13, "HSE06": 537.14, "PBEsol": 537.11}, "shifts": [{"from": "the substrate's own line", "eV": {"r²SCAN": 1.09, "HSE06": 1.09, "PBEsol": 1.03}, "initial-state_part_in_r²SCAN_eV": 0.34, "final-state_part_in_r²SCAN_eV": 0.75}], "in_r²SCAN": {"bader_charge_without_and_with_the_hole_e": [-1.47, -0.86], "correction_for_the_hole's_images_already_included_eV": 2.9}}, {"line": "Ga 2p3/2", "atom": "Ga8", "which_is": "surface Ga bonded to 3 O, and to Cl of the species", "atoms_like_it_with_itself": 1, "bond_lengths_ang": {"O": [1.81, 1.87, 1.89], "species Cl": [2.14]}, "height_over_the_clean_face's_outermost_heavy_atom_ang": -1.1, "binding_energy_eV": {"r²SCAN": 1123.72, "HSE06": 1123.86, "PBEsol": 1123.48}, "shifts": [{"from": "the substrate's own line", "eV": {"r²SCAN": 0.71, "HSE06": 0.7, "PBEsol": 0.72}, "initial-state_part_in_r²SCAN_eV": 0.44, "final-state_part_in_r²SCAN_eV": 0.27}], "in_r²SCAN": {"bader_charge_without_and_with_the_hole_e": [1.83, 2.2], "correction_for_the_hole's_images_already_included_eV": 2.79}}], "agreement_of_the_functionals": {"shifts_whose_sign_they_agree_on": 7, "shifts_whose_sign_they_disagree_on": 0, "other_shifts_within_0.1_eV_of_zero_in_one_or_more": 1, "their_mean_span": "0.09 eV, or 12% of the shifts' mean size"}, "clean_face's_top_atoms'_binding_energies_in_r²SCAN_eV": ["Ga bonded to 4 O, 2.5 Å deep: 1122.68", "Ga bonded to 4 O, 1.2 Å deep: 1123.17", "Zn bonded to 3 O, 3.0 Å deep: 1027.48", "Zn bonded to 3 O, 1.9 Å deep: 1028.13", "O bonded to Ga and In, 0.0 Å deep: 535.19", "O bonded to 2 Ga and Zn, 3.1 Å deep: 536.43", "O bonded to Zn and 2 Ga, 0.9 Å deep: 537.14", "O bonded to Ga, Zn and In, 2.0 Å deep: 536.06", "O bonded to Ga, Zn and In, 2.1 Å deep: 536.50", "O bonded to 3 Ga, 2.8 Å deep: 535.98", "O bonded to 3 Ga, 1.5 Å deep: 537.15", "O bonded to 2 Ga, 0.4 Å deep: 535.70"], "structure": {"about": "In Å, with z along the outward normal. The atoms with lines are numbered, and the rest of the species and the slab's nearest atoms follow.", "cell_ang": [[10.829, 0.0, 0.0], [0.318, 10.751, 0.0], [0.0, 0.0, 25.0]], "atoms": ["Si1 0.00 0.00 0.00", "Cl2 3.67 0.23 -0.24", "Si3 1.95 1.21 0.58", "Cl4 2.14 -3.21 -0.10", "Cl5 -1.53 1.37 -0.11", "Zn6 3.95 0.94 -2.60", "O7 0.17 -0.76 -1.38", "Ga8 3.20 -3.27 -1.95", "Cl 1.97 3.10 -0.12", "Cl 2.30 1.20 2.58", "Cl -0.44 -1.24 1.54", "Ga 1.30 -0.77 -2.79", "O 2.55 -2.10 -3.17", "O 3.58 -5.02 -2.48", "O 4.36 2.76 -2.84", "O 5.07 -3.10 -1.77", "O 2.10 0.82 -3.10", "O 5.26 -0.34 -3.32", "Ga 5.43 -4.90 -2.07", "O 0.31 -1.37 -4.21", "Ga 4.85 -0.60 -5.12", "Zn -1.55 -1.43 -3.86", "O 4.95 1.17 -5.67", "In 5.64 2.89 -4.55", "O 7.94 -1.18 -2.52", "O 1.17 -6.96 -3.31", "O 9.72 4.27 -1.77", "Ga 2.93 -6.57 -3.20", "Zn 6.24 -1.86 -2.40", "In 7.79 3.90 -1.92", "In 1.36 2.10 -4.59", "O 1.81 -4.21 -5.02", "Zn 7.38 0.52 -3.12", "Ga 1.71 -2.36 -5.03", "O 7.18 2.35 -3.16"]}, "run_times": ["the ground state of a slab in VASP, in PBEsol and then r²SCAN and then HSE06, with its answer to a field (101 atoms): 1,740 s on 16 vCPUs (AMD EPYC).", "a core hole of a slab in VASP, in PBEsol and then r²SCAN and then HSE06, 8 runs (101 atoms): 846 to 1,360 s each on 16 vCPUs (AMD EPYC, Intel Xeon)."]}